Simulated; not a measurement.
{"formula": "Mg3ZnO4", "space_group": "Pmmm", "property": "point defect", "of": {"defect": "Li on Zn's site"}, "method": {"name": "HSE06 supercell at one k-point, with the atoms held where r²SCAN left them after a search in PBEsol, and corrected for its size", "program": "VASP 6.6.1, with our DFT code for the band gap and the permittivities, and pydefect 0.10.1 for the correction", "known_error": "Only two deep acceptors' levels were checked, which were 0.06 and 0.13 eV deeper than measured; it binds localised holes less deeply than our study in r²SCAN, by up to 2 eV in the widest gaps."}, "notes": ["Charges from +1 to −1 were calculated, in a supercell of 96 atoms whose images lie 10.3 Å apart. There, at one mean-value k-point, away from Γ, VASP relaxed nine defect structures with PBEsol, and then, with r²SCAN, the best at each charge that the defect held. A relaxation stops, often at its first step in the second functional, once it is predicted to gain under 4 meV more in the first or 8 meV in the second, and that gain is counted. One that runs out of steps may have up to 50 meV left. The size correction (after Kumagai and Oba) uses a static permittivity of 11.9 to 13.0 by axis.", "Only the nearest neighbours are listed, so longer bonds may be left out.", "The remaining notes are on the crystal's structure and ground state.", "The gap in r²SCAN is typically 20 to 30% too narrow, by our tests."], "caution": "Some of these results are doubtful; see the notes after them.", "values": {"host_band_gap_eV": 4.88, "stable_charges": [0, -1], "further_charges_may_be_stable": true, "transition_levels": [{"charges": "0/-1", "above_valence_band_eV": null, "below_conduction_band_eV": null}]}, "structure": {"cell": {"a": 2.988, "b": 4.219, "c": 5.968}, "sites": [["Mg", "1a", 0, 0, 0], ["Mg", "2t", 0.5, 0.5, 0.2501], ["Zn", "1c", 0, 0, 0.5], ["O", "1e", 0, 0.5, 0], ["O", "1g", 0, 0.5, 0.5], ["O", "2s", 0.5, 0, 0.2447]], "relaxed_in": "r²SCAN", "starting_structure": "a calculated one from the Alexandria database"}, "ground_state": {"method": "r²SCAN", "program": "our DFT code", "energy_above_hull_meV_per_atom": 23, "magnetic_order": "none"}, "notes_on_the_results": {"notes": ["VASP then ran HSE06 on two of the defect's structures and on the perfect cell, with the atoms held. Those are the states that were stable in r²SCAN or might become so, and the hybrid hasn't tested any other charge. The valence-band top is the perfect cell's highest level, moved by r²SCAN's step from its k-point to the true top, and the gap of 4.9 eV is HSE06's by our DFT code.", "As the Fermi level rises through the gap, the defect's charge goes from 0 to −1. (0/−1) isn't settled: at a charge of 0, the study in r²SCAN, with self-interaction taken out, traps its hole, and the hybrid binds it less than that study does, and by under 0.6 eV if at all, on a structure from that study. It isn't known whether the defect can turn positive.", "Counting from the valence-band top, the study from r²SCAN's energies, in the same gap, has (0/−1) at 0.79 eV. That study's energy at a charge of 0 isn't plain r²SCAN's, whose self-interaction tends to spread a carrier. The trapped hole's energy is taken from its orbital, as calculated in the same structure without that carrier.", "At a charge of −1, it has 6 O at 2.12 to 2.18 Å, where Zn had 6 O at 2.13 Å.", "With self-interaction taken out, the study in r²SCAN traps a hole 0.79 eV from the valence-band top, at a charge of 0. Methods can differ by half an eV or more on such a carrier, even on one structure.", "These further numbers aren't settled. A state at a charge of 0 isn't counted, since a carrier is bound less than in r²SCAN with its self-interaction taken out. If it is counted, then by HSE06's own states, at 0 and −1, (0/−1) lies 0.17 eV above the valence-band top. The energy of so spread a hole depends on the cell. At its one k-point, the perfect crystal's highest filled level lies 0.17 eV below the valence-band top, and the hole gains up to 0.14 eV by exchange with itself.", "No starting structure put a second hole into the first one's distortion, so a state with two may lie lower than any here, which would deepen its level or add one.", "HSE06 often makes so wide a gap too narrow, by a few tenths of an eV or, in the widest, by over 2 eV, so levels may lie further from one edge or both than is given, and one just inside the true gap may be missed.", "Another form of this crystal is 1 meV per atom lower, so this one may be unstable to a distortion that this supercell can't hold."]}, "run_times": {"this_property": ["Our DFT code, r²SCAN single point (8 atoms, 120 k-points): 6 s on 4 vCPUs (AMD EPYC).", "Our DFT code, HSE06 single point with band energies (8 atoms, 108 k-points, bands at 4 k-points): 30 s on 16 vCPUs (AMD EPYC).", "Our DFT code, r²SCAN single point with band energies (8 atoms, 256 k-points, bands at 4 k-points): 6 s on 4 vCPUs (AMD EPYC).", "Our DFT code, r²SCAN DFPT Γ-point phonons, permittivity and Born charges with their ground state (8 atoms, 120 k-points, further k-points of its own for the field's response): 13 s on 16 vCPUs (AMD EPYC).", "pydefect, finite-size charge corrections, 14 runs: 2 to 4 s each on 4 vCPUs, summing to 36 s.", "Its runs, timed or not, include those on the perfect crystal, and the semilocal search for the defect's structures."]}}